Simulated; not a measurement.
{"formula": "ZnGeP2", "space_group": "I-42d", "property": "formation and cohesive energy", "units": {"formation energy": "eV per atom", "cohesive energy": "eV per atom"}, "notes": ["The measured volume is a single paper's, mostly at room temperature, and other papers' can differ from it by 1 or 2%.", "These energies are for 0 K, without zero-point motion, and without spin–orbit coupling unless their method names it.", "The starting structure is a measured one from the Crystallography Open Database, with 8 atoms in the primitive cell.", "A method without structure_from relaxed the crystal itself. Its time sums all of its runs on this crystal, with any search of magnetic orders. A method with structure_from starts from that ground state, whose runs its time leaves out, and so does one with relaxed_again_from, which then relaxes the crystal by its own method. Runs on elements and free atoms, which many crystals share, are mostly left out too. Machines differ, so like runs' times can differ severalfold. K-points are counted before symmetry."], "calculated": {"the local density approximation": [{"method": "LDA", "program": "our DFT code", "notes": ["Its PAW files were made for PBE, and in tests two programs' LDA formation energies typically differed by 0.01 eV per atom, and by 0.02 in oxides."], "values": {"formation energy": -0.218}, "volume_above_measured_percent": -4.4, "vCPU_hours": 0.063, "longest_run": "Our DFT code, LDA single point (8 atoms, 75 k-points, spin-polarised): 18 s on 4 vCPUs (Intel Xeon)"}], "GGAs": [{"method": "AM05", "program": "VASP 6.6.1", "values": {"formation energy": -0.213}, "volume_above_measured_percent": -1.4}, {"method": "BLYP", "program": "our DFT code", "values": {"formation energy": -0.254}, "volume_above_measured_percent": 8.1, "vCPU_hours": 0.074, "longest_run": "Our DFT code, BLYP single point with band energies (8 atoms, 147 k-points, bands at 90 k-points): 16 s on 4 vCPUs (Intel Xeon)"}, {"method": "PBE", "program": "VASP 6.6.1", "values": {"formation energy": -0.231}, "volume_above_measured_percent": 2.3}, {"method": "PBE", "program": "our DFT code", "values": {"formation energy": -0.234}, "volume_above_measured_percent": 2.2, "vCPU_hours": 0.056, "longest_run": "Our DFT code, PBE relaxation (8 atoms, 75 k-points, 5 steps): 12 s on 4 vCPUs (Intel Xeon)"}, {"method": "PBEsol", "program": "our DFT code", "values": {"formation energy": -0.214}, "volume_above_measured_percent": -1.8, "vCPU_hours": 0.07, "longest_run": "Our DFT code, PBEsol single point with band energies (8 atoms, 75 k-points, bands at 62 k-points): 22 s on 4 vCPUs (Intel Xeon)"}, {"method": "PBEsol", "program": "VASP 6.6.1", "values": {"formation energy": -0.213}, "volume_above_measured_percent": -1.8}, {"method": "revPBE", "program": "our DFT code", "values": {"formation energy": -0.225}, "volume_above_measured_percent": 4.3, "vCPU_hours": 0.1, "longest_run": "Our DFT code, revPBE relaxation (8 atoms, 75 k-points, 5 steps): 37 s on 4 vCPUs (Intel Xeon)"}, {"method": "RPBE", "program": "our DFT code", "values": {"formation energy": -0.223}, "volume_above_measured_percent": 5.2, "vCPU_hours": 0.053, "longest_run": "Our DFT code, RPBE single point with band energies (8 atoms, 75 k-points, bands at 25 k-points): 17 s on 4 vCPUs (Intel Xeon)"}], "GGAs with dispersion forces": [{"method": "BEEF-vdW", "program": "VASP 6.6.1", "values": {"formation energy": -0.235}, "volume_above_measured_percent": 3.4}, {"method": "optB86b-vdW", "program": "VASP 6.6.1", "values": {"formation energy": -0.218}, "volume_above_measured_percent": 0.3}, {"method": "optB88-vdW", "program": "VASP 6.6.1", "values": {"formation energy": -0.237}, "volume_above_measured_percent": 2.1}, {"method": "PBE+D3", "program": "our DFT code", "values": {"formation energy": -0.208}, "volume_above_measured_percent": -1.5, "vCPU_hours": 0.048, "longest_run": "Our DFT code, PBE+D3 relaxation (8 atoms, 75 k-points, 4 steps): 11 s on 4 vCPUs (Intel Xeon)"}, {"method": "rev-vdW-DF2", "program": "VASP 6.6.1", "values": {"formation energy": -0.219}, "volume_above_measured_percent": 0.7}, {"method": "revPBE+D3", "program": "our DFT code", "values": {"formation energy": -0.171}, "volume_above_measured_percent": -3.2, "vCPU_hours": 0.099, "longest_run": "Our DFT code, revPBE+D3 single point with band energies (8 atoms, 75 k-points, bands at 62 k-points): 31 s on 4 vCPUs (Intel Xeon)"}, {"method": "rVV10", "program": "VASP 6.6.1", "values": {"formation energy": -0.23}, "volume_above_measured_percent": 3.8}, {"method": "vdW-DF-cx", "program": "VASP 6.6.1", "values": {"formation energy": -0.205}, "volume_above_measured_percent": -1.0}, {"method": "vdW-DF2", "program": "VASP 6.6.1", "values": {"formation energy": -0.242}, "volume_above_measured_percent": 10.5}, {"method": "vdW-DF3-opt2", "program": "VASP 6.6.1", "values": {"formation energy": -0.216}, "volume_above_measured_percent": 0.3}], "meta-GGAs": [{"method": "LAK", "program": "VASP 6.6.1", "values": {"formation energy": -0.335}, "volume_above_measured_percent": 3.4}, {"method": "MS2", "program": "VASP 6.6.1", "values": {"formation energy": -0.214}, "volume_above_measured_percent": -1.6}, {"method": "OFR2", "program": "VASP 6.6.1", "notes": ["In our tests this functional took one or more elements, which it isn't run on, to energies that seem too low by over 0.1 eV per atom. A compound could do the same."], "values": {"formation energy": -0.253}, "volume_above_measured_percent": -1.8}, {"method": "revTPSS", "program": "VASP 6.6.1", "notes": ["In our tests this functional took one or more elements, which it isn't run on, to energies that seem too low by over 0.1 eV per atom. A compound could do the same."], "values": {"formation energy": -0.154}, "volume_above_measured_percent": -0.4}, {"method": "r²SCAN", "program": "our DFT code", "values": {"formation energy": -0.29, "cohesive energy": 3.32}, "volume_above_measured_percent": -0.8, "vCPU_hours": 0.062, "longest_run": "Our DFT code, r²SCAN single point (8 atoms, 75 k-points, spin-polarised): 15 s on 4 vCPUs (Intel Xeon)"}, {"method": "r²SCAN", "program": "VASP 6.6.1", "values": {"formation energy": -0.287, "cohesive energy": 3.32}, "volume_above_measured_percent": -0.7}, {"method": "r²SCAN", "program": "ABINIT 10.8.3", "values": {"formation energy": -0.291}, "volume_above_measured_percent": -0.6}, {"method": "r²SCAN+D3", "program": "our DFT code", "values": {"formation energy": -0.282}, "volume_above_measured_percent": -2.3, "vCPU_hours": 0.11, "longest_run": "Our DFT code, r²SCAN+D3 single point (8 atoms, 245 k-points): 34 s on 4 vCPUs (Intel Xeon)"}, {"method": "r²SCAN+D4", "program": "our DFT code", "values": {"formation energy": -0.289}, "volume_above_measured_percent": -1.9, "vCPU_hours": 0.078, "longest_run": "Our DFT code, r²SCAN+D4 single point with band energies (8 atoms, 75 k-points, bands at 21 k-points): 18 s on 4 vCPUs (Intel Xeon)"}, {"method": "r²SCAN+rVV10", "program": "our DFT code", "values": {"formation energy": -0.28, "cohesive energy": 3.49}, "volume_above_measured_percent": -1.7, "vCPU_hours": 0.23, "longest_run": "Our DFT code, r²SCAN+rVV10 relaxation (8 atoms, 75 k-points, 4 steps): 88 s on 4 vCPUs (Intel Xeon)"}, {"method": "r²SCAN-L", "program": "VASP 6.6.1", "notes": ["In our tests this functional took one or more elements, which it isn't run on, to energies that seem too low by over 0.1 eV per atom. A compound could do the same."], "values": {"formation energy": -0.269}, "volume_above_measured_percent": -0.3}, {"method": "SCAN", "program": "VASP 6.6.1", "values": {"formation energy": -0.261}, "volume_above_measured_percent": -1.4}], "hybrid functionals": [{"method": "B3LYP", "program": "our DFT code", "values": {"formation energy": -0.305}, "volume_above_measured_percent": 4.5, "vCPU_hours": 0.5, "longest_run": "Our DFT code, B3LYP relaxation (8 atoms, 32 k-points, 5 steps): 56 s on 16 vCPUs (Intel Xeon)"}, {"method": "HSE06", "program": "our DFT code", "values": {"formation energy": -0.281}, "volume_above_measured_percent": 0.3, "vCPU_hours": 1.3, "longest_run": "Our DFT code, HSE06 single point with band energies (8 atoms, 5×5×5 k-mesh, bands at 4 k-points): 3.7 min on 16 vCPUs (Intel Xeon)"}, {"method": "HSE06", "program": "VASP 6.6.1", "values": {"formation energy": -0.281}, "volume_above_measured_percent": 0.3}, {"method": "HSE06+D3", "program": "our DFT code", "values": {"formation energy": -0.258}, "volume_above_measured_percent": -3.3, "vCPU_hours": 1.5, "longest_run": "Our DFT code, HSE06 single point with band energies (8 atoms, 5×5×5 k-mesh, bands at 3 k-points): 3.8 min on 16 vCPUs (Intel Xeon)"}, {"method": "HSEsol", "program": "our DFT code", "values": {"formation energy": -0.272}, "volume_above_measured_percent": -2.3, "vCPU_hours": 1.0, "longest_run": "Our DFT code, HSEsol single point with band energies (8 atoms, 5×5×5 k-mesh, bands at 3 k-points): 2.5 min on 16 vCPUs (Intel Xeon)"}, {"method": "PBE0", "program": "our DFT code", "values": {"formation energy": -0.287}, "volume_above_measured_percent": 0.1, "vCPU_hours": 1.7, "longest_run": "Our DFT code, PBE0 relaxation (8 atoms, 32 k-points, 4 steps): 4.8 min on 16 vCPUs (Intel Xeon)"}, {"method": "r²SCAN0", "program": "our DFT code", "values": {"formation energy": -0.318}, "volume_above_measured_percent": -1.4, "vCPU_hours": 1.4, "longest_run": "Our DFT code, r²SCAN0 relaxation (8 atoms, 32 k-points, 4 steps): 2.3 min on 16 vCPUs (Intel Xeon)"}, {"method": "r²SCANh", "program": "our DFT code", "values": {"formation energy": -0.302}, "volume_above_measured_percent": -1.0, "vCPU_hours": 0.55, "longest_run": "Our DFT code, r²SCANh relaxation (8 atoms, 32 k-points, 4 steps): 45 s on 16 vCPUs (Intel Xeon)"}]}, "notes_on_the_results": {"notes_on_several_methods": [{"methods": ["LAK", "MS2", "OFR2", "r²SCAN in our DFT code", "r²SCAN-L", "SCAN", "HSE06 in our DFT code", "r²SCANh"], "note": "Its formation energy is from hcp Zn (space group P6_3/mmc), Ge (space group Fd-3m) and black P (space group Cmce; measured enthalpies usually start from red P or else from white P, which lies higher)."}]}}